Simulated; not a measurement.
{"formula": "CrNi2Pd6", "space_group": "Fmmm", "property": "orbital make-up of the electronic states", "method": {"name": "r²SCAN, with Löwdin's projections of the states", "program": "our DFT code", "known_error": "In our tests on 61 crystals, our DFT code and VASP agreed within 0.05 eV on a centre and 1 point on a share nine times in ten, but another choice of orbitals often changes a share by 10 to 60% of itself, and typically moves a centre by 0.1 eV, or by 0.3 for an early metal's d and 0.7 for a metal's p."}, "notes": ["Our DFT code projects the states on free atoms' orbitals, made orthogonal by Löwdin's method, and our own script averages over energy, so counts and shares are approximate.", "A shell's centre is the mean energy of the middle 80% of its filled states, over all its element's atoms, and its marks are the means around their 10% and 90% points. Its count includes its share of the bonds, so a formally empty shell has one too.", "Energies are from the Fermi level, and states are counted down to −12 eV, or −17 for Cr 3d. A shell may have gaps between its marks, so its centre is a mean and needn't be a level. Weight in a distant band can pull a mark far out, and the centre too.", "Densities of states are of both spins, and are converged to about 5%, except beside narrow peaks and in dips. Those at the Fermi level are averaged over about 0.1 eV, so beside a steep edge they take in its tail.", "The rest of the states lies in shells that aren't named, such as most elements' outer s, or in no orbital, as between the atoms. Most metals' empty p shells aren't projected on, so their neighbours' counts and shares take in part of that weight.", "The remaining notes are on the crystal's structure and ground state.", "r²SCAN puts the magnetic metals Cr, Fe and Co too low in energy beside many of their compounds, so one that has been made can seem unstable, most of all where that element is among its competing phases.", "r²SCAN can give a metal moments that are too large, or that the real one lacks, and can choose the wrong order."], "values": {"filled_shells": {"Cr 3d": {"electrons_per_atom": 4.8, "centre_eV": -2.19, "lower_mark_eV": -4.6, "upper_mark_eV": -0.3}, "Ni 3d": {"electrons_per_atom": 8.7, "centre_eV": -2.06, "lower_mark_eV": -4.1, "upper_mark_eV": -0.5}, "Pd 4d": {"electrons_per_atom": 9.3, "centre_eV": -2.98, "lower_mark_eV": -4.9, "upper_mark_eV": -1.0}}, "states_at_the_fermi_level_per_eV_per_atom": 0.92, "mean_states_per_eV_per_atom_in_ranges_from_the_fermi_level": {"−1.5 to 0 eV": 1.54, "−0.3 to 0 eV": 1.07, "0 to 0.3 eV": 1.01, "0 to 1.5 eV": 0.53}, "shares_at_the_fermi_level_percent": {"Pd 4d": 42, "Ni 3d": 32, "Cr 3d": 15, "the rest": 11}, "states_at_the_fermi_level_per_eV_per_atom_of_its_element": {"Cr 3d": 1.24, "Ni 3d": 1.31, "Pd 4d": 0.59}}, "structure": {"cell": {"a": 3.896, "b": 11.026, "c": 11.662}, "sites": [["Cr", "4a", 0, 0, 0], ["Ni", "8i", 0, 0, 0.3304], ["Pd", "8h", 0, 0.3421, 0], ["Pd", "16m", 0, 0.157, 0.1672]], "relaxed_in": "r²SCAN", "starting_structure": "a calculated one from the Alexandria database"}, "ground_state": {"method": "r²SCAN", "program": "our DFT code", "energy_above_hull_meV_per_atom": 22, "magnetic_order": "ferrimagnetic"}, "notes_on_the_results": {"notes": ["Within 1.5 eV of the Fermi level the density of states, per eV and atom and averaged over about 0.1 eV, is highest (2.30) at −1.25 eV. Within 1.5 eV of the Fermi level it is lowest (0.24) at +1.15 eV."]}, "run_times": {"this_property": ["Our DFT code, r²SCAN single point with density of states (9 atoms, 10×10×10 k-mesh, 19×19×19 k-mesh for the density of states, spin-polarised): 2.7 min on 16 vCPUs (AMD EPYC)."]}}